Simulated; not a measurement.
{"material": "amorphous SiO₂/largely crystalline HfO₂ with an oxide layer of 75% La and 25% Dy", "family": "dipole layers between amorphous silica and largely crystalline hafnia", "design": {"dopant": "La", "codopant": "Dy", "share": 25}, "added_cations_1e14_per_cm2": {"Dy": 1.81, "La": 5.44}, "method": "Learned potentials made this structure. NEP89 quenched the two films, and PET-MAD relaxed them, and then, with every mass set to 25 u, melted the middle of the stack at 5000 K, held it at 3200 K for 4.5 ps, cooled it to 1400 K in 9 ps and then to 100 K, and relaxed it. r²SCAN in our DFT code at 500 eV (PAW, Γ point, dipole correction) then relaxed it for up to 12 steps, towards 0.12 eV/Å. Atoms tagged 0 stayed where the potentials put them, and those tagged 2 moved as one body. The undoped stacks' and crystalline oxides' values were calculated beforehand in our DFT code, with the same PAW files. A threshold shift is the vacuum step of a blank, which is the same stack with a layer of HfO₂, less this stack's. The learned potential is poor for open 4f shells, so it melted Y in place of Dy, and only the DFT relaxation tells the two apart. There Dy is trivalent, with its 4f electrons held in the core, so their levels are left out of the gap.", "check_against_measurements": "This method missed its check: for six elements, differences between mean shifts were 0.32 V off, where 0.25 was allowed and predicting no change gives 0.44. That supports a large change's direction, and not its size. The other quantities are unchecked. Measured with Dy alone, in other stacks: about −0.25 V from a 1 nm cap, of which an unknown share reached the interface (Van Elshocht et al., Journal of Vacuum Science and Technology B 27, 209, 2009).", "limits": "There is no silicon channel, gate metal or fixed charge, and the layer was put at the interface by hand. The potentials have no explicit long-range electrostatics. PET-MAD's energies favour large dipoles more than r²SCAN's do, so it probably exaggerates differences between layers. The slab's free faces can set its gap. The melt's height is fixed by an assumed volume for each oxide, which the added thickness mostly repeats.", "note": "This is one small glass. Its step scatters from glass to glass by 0.6 to 1.2 V, depending on the layer, so only the mean of many is a prediction. A state's shares are as our DFT code divides it among the atoms, and another division would give other shares.", "caution": "Some of these results are doubtful; see the notes after them.", "zero_of_the_shifts": "The blank only adds HfO₂ to HfO₂, which should shift nothing, yet its vacuum step lies 0.26 ± 0.05 V from that of the stack with no layer, for an unknown cause. So the zero of these shifts is unsure by about that much, and those from the blank were mostly more negative than the measured ones.", "threshold_shift_of_all_cells_V": {"mean": -0.62, "standard_error": 0.06, "cells": 127, "mean_from_the_stack_with_no_layer": -0.359}, "r2SCAN": {"vacuum_step_hafnia_less_silica_eV": -1.403, "slab_gap_eV": 3.969, "highest_filled_state_shares": {"O": 0.94, "Si": 0.03, "Hf": 0.01, "Dy": 0.0, "La": 0.02}, "lowest_empty_state_shares": {"O": 0.39, "Si": 0.0, "Hf": 0.61, "Dy": 0.0, "La": 0.0}, "threshold_shift_V": -0.419, "largest_force_left_eV_per_angstrom": 0.08, "dopants": {"Dy": {"effective_coordination_number": 5.86, "oxygen_bond_angstrom": 2.32, "share_of_its_oxygens_on_Si": 0.75, "share_of_its_oxygens_on_Hf": 0.5}, "La": {"effective_coordination_number": 5.88, "oxygen_bond_angstrom": 2.463, "share_of_its_oxygens_on_Si": 0.52, "share_of_its_oxygens_on_Hf": 0.59}}, "Si_O_Si_bridges": 38, "oxygens_on_one_Si": 20, "O_O_bonds": 0}, "structure_from_the_learned_potentials": {"cell_angstrom": [10.5, 10.5, 29.0], "elements": "O O Si O O O O O O Si Si Si Si O O Si O Si O O O Si Si O O Si O O Si O O O O Si O Si Si O O Si O O O O O O O O Si O O O Si O O O O Si Si Si Si O Si Si O O O O O Si O O Hf O O Hf O Hf Hf O O O Hf Hf O O Hf O Hf O Hf O O O Hf O Hf O O O O O Hf O O O O O O O O O O O O O O O O Hf O O Hf Hf O O O Hf O O Hf Hf O O O Hf O O Hf Hf O Hf Hf Hf O Dy O O O O O La Dy La La La O O O La O La O O", "tags": "11001001010010001110111011101010100111100110100101100101011000010011101021212121212121112222221211111221222211121111211111121122221122221221212211111111111111111111", "positions_angstrom": [[9.787, 3.56, 13.317], [4.309, 8.544, 9.687], [0.344, 5.976, 5.977], [9.718, 9.804, 5.166], [4.375, 2.822, 10.395], [4.152, 6.838, 7.664], [7.251, 0.693, 5.05], [8.782, 5.049, 11.364], [0.529, 8.757, 7.284], [6.81, 0.829, 10.628], [0.458, 9.596, 8.656], [3.5, 6.407, 6.237], [4.192, 5.634, 14.515], [6.832, 5.11, 6.527], [0.654, 3.058, 7.709], [5.507, 4.121, 6.395], [6.832, 10.122, 9.543], [9.72, 0.546, 10.852], [8.003, 5.682, 8.898], [6.113, 8.684, 7.67], [2.894, 2.036, 12.329], [5.62, 3.325, 9.475], [7.514, 5.595, 10.448], [4.323, 5.068, 5.78], [0.283, 0.417, 12.044], [2.96, 9.212, 10.4], [8.244, 9.51, 15.641], [5.189, 3.599, 7.903], [0.65, 2.089, 8.982], [5.562, 2.706, 5.523], [8.226, 6.194, 15.579], [8.28, 10.356, 7.253], [8.221, 0.772, 11.401], [6.818, 10.139, 7.936], [4.544, 0.043, 5.134], [3.095, 1.877, 10.736], [5.821, 6.13, 18.854], [5.673, 0.621, 11.737], [9.782, 9.742, 9.809], [5.759, 1.071, 5.687], [3.595, 9.379, 7.284], [2.73, 6.295, 14.886], [6.71, 2.141, 9.664], [9.48, 6.137, 6.907], [3.232, 0.3, 10.397], [8.721, 3.647, 7.257], [3.735, 7.748, 5.275], [1.672, 8.897, 9.496], [0.486, 8.895, 5.65], [1.068, 4.87, 11.64], [4.395, 6.182, 13.0], [1.92, 6.02, 6.455], [4.563, 8.34, 8.088], [9.943, 1.983, 10.044], [1.916, 9.595, 5.205], [6.237, 4.558, 10.333], [0.292, 7.362, 5.081], [7.686, 10.414, 14.379], [8.614, 2.885, 14.262], [8.717, 0.44, 5.782], [3.476, 9.358, 5.656], [0.119, 4.393, 5.498], [10.071, 3.192, 6.492], [10.106, 4.935, 12.312], [9.642, 1.796, 5.78], [0.574, 0.648, 8.28], [2.923, 8.465, 11.83], [1.973, 2.468, 9.776], [5.21, 7.467, 18.159], [8.234, 5.179, 7.394], [6.961, 6.959, 11.053], [5.866, 0.78, 7.283], [6.552, 5.921, 22.424], [8.691, 0.907, 18.103], [4.804, 7.034, 22.132], [1.289, 8.458, 20.153], [6.551, 4.548, 23.896], [4.662, 3.271, 20.096], [1.305, 3.257, 23.524], [9.952, 5.903, 17.937], [3.054, 4.548, 23.894], [8.386, 8.471, 18.126], [8.304, 8.507, 23.519], [10.035, 9.158, 16.74], [1.306, 9.762, 21.937], [3.043, 0.831, 20.344], [6.749, 1.723, 18.296], [0.81, 9.079, 18.331], [3.052, 5.921, 22.421], [3.053, 9.798, 23.896], [10.054, 0.674, 22.42], [10.053, 4.55, 23.896], [3.054, 2.107, 23.95], [6.554, 7.357, 23.948], [8.704, 6.665, 19.292], [1.305, 4.512, 21.94], [7.037, 4.647, 15.94], [8.916, 3.317, 15.857], [1.641, 1.479, 17.874], [4.598, 1.8, 18.641], [1.961, 5.086, 17.336], [8.302, 4.512, 21.941], [8.304, 3.257, 23.523], [9.665, 8.266, 20.24], [10.054, 2.109, 23.948], [3.053, 7.357, 23.946], [4.804, 1.786, 22.133], [10.054, 7.36, 23.947], [10.411, 6.167, 13.364], [1.941, 6.661, 19.556], [7.155, 3.58, 14.089], [8.302, 9.762, 21.936], [4.06, 4.008, 14.656], [10.207, 0.577, 20.314], [3.551, 1.25, 15.039], [3.22, 8.789, 19.818], [8.303, 7.037, 22.132], [10.006, 5.661, 20.39], [6.272, 3.054, 16.911], [4.762, 10.381, 15.931], [2.517, 3.518, 19.713], [4.724, 4.945, 18.996], [8.584, 9.966, 19.706], [6.553, 0.671, 22.423], [8.703, 1.261, 14.131], [3.53, 9.794, 17.434], [10.053, 9.8, 23.889], [1.305, 8.507, 23.52], [4.803, 9.759, 21.938], [1.305, 1.789, 22.133], [4.454, 10.185, 19.204], [10.348, 2.038, 17.029], [4.804, 4.51, 21.938], [6.554, 2.107, 23.949], [6.554, 9.798, 23.894], [4.804, 8.505, 23.522], [10.466, 3.125, 18.824], [8.303, 1.788, 22.132], [3.053, 0.672, 22.424], [0.962, 4.955, 19.112], [1.303, 7.037, 22.131], [1.343, 1.838, 19.762], [10.052, 5.922, 22.424], [4.804, 3.256, 23.522], [5.992, 10.418, 17.543], [2.104, 6.552, 12.657], [6.731, 6.358, 20.197], [6.644, 0.152, 20.029], [7.094, 5.771, 17.844], [7.407, 9.344, 13.235], [6.559, 2.941, 19.876], [5.063, 2.292, 13.329], [6.816, 7.806, 16.4], [5.696, 8.315, 12.209], [2.787, 7.526, 17.338], [3.199, 3.115, 16.774], [5.453, 5.91, 15.561], [6.29, 0.713, 14.756], [0.16, 0.358, 15.938], [0.083, 5.542, 15.648], [5.102, 8.634, 15.201], [1.23, 1.354, 13.849], [1.043, 2.976, 15.687], [0.643, 7.82, 15.943]]}, "structure_after_r2SCAN": {"cell_angstrom": [10.5, 10.5, 29.0], "elements": "O O Si O O O O O O Si Si Si Si O O Si O Si O O O Si Si O O Si O O Si O O O O Si O Si Si O O Si O O O O O O O O Si O O O Si O O O O Si Si Si Si O Si Si O O O O O Si O O Hf O O Hf O Hf Hf O O O Hf Hf O O Hf O Hf O Hf O O O Hf O Hf O O O O O Hf O O O O O O O O O O O O O O O O Hf O O Hf Hf O O O Hf O O Hf Hf O O O Hf O O Hf Hf O Hf Hf Hf O Dy O O O O O La Dy La La La O O O La O La O O", "tags": "11001001010010001110111011101010100111100110100101100101011000010011101021212121212121112222221211111221222211121111211111121122221122221221212211111111111111111111", "positions_angstrom": [[9.713, 3.65, 13.221], [4.294, 8.551, 9.681], [0.344, 5.976, 5.977], [9.718, 9.804, 5.166], [4.372, 2.871, 10.39], [4.152, 6.838, 7.664], [7.251, 0.693, 5.05], [8.728, 5.082, 11.278], [0.529, 8.757, 7.284], [6.796, 0.882, 10.607], [0.458, 9.596, 8.656], [3.5, 6.407, 6.237], [4.033, 5.741, 14.383], [6.832, 5.11, 6.527], [0.654, 3.058, 7.709], [5.507, 4.121, 6.395], [6.802, 10.161, 9.54], [9.697, 0.529, 10.821], [7.962, 5.737, 8.864], [6.113, 8.684, 7.67], [2.83, 2.036, 12.246], [5.618, 3.364, 9.468], [7.462, 5.66, 10.406], [4.323, 5.068, 5.78], [0.256, 0.361, 12.007], [2.963, 9.274, 10.366], [8.063, 9.662, 15.555], [5.189, 3.599, 7.903], [0.647, 2.092, 8.974], [5.562, 2.706, 5.523], [8.064, 6.366, 15.438], [8.28, 10.356, 7.253], [8.209, 0.799, 11.365], [6.818, 10.139, 7.936], [4.544, 0.043, 5.134], [3.093, 1.905, 10.665], [5.617, 6.25, 18.668], [5.638, 0.733, 11.698], [9.753, 9.73, 9.776], [5.759, 1.071, 5.687], [3.595, 9.379, 7.284], [2.588, 6.43, 14.75], [6.728, 2.202, 9.651], [9.48, 6.137, 6.907], [3.253, 0.35, 10.261], [8.721, 3.647, 7.257], [3.735, 7.748, 5.275], [1.663, 8.901, 9.504], [0.486, 8.895, 5.65], [1.016, 4.938, 11.535], [4.234, 6.224, 12.849], [1.92, 6.02, 6.455], [4.563, 8.34, 8.088], [9.954, 1.978, 10.044], [1.916, 9.595, 5.205], [6.194, 4.62, 10.305], [0.292, 7.362, 5.081], [7.549, 10.556, 14.276], [8.49, 3.025, 14.128], [8.717, 0.44, 5.782], [3.476, 9.358, 5.656], [0.119, 4.393, 5.498], [10.071, 3.192, 6.492], [10.056, 5.002, 12.202], [9.642, 1.796, 5.78], [0.574, 0.648, 8.28], [2.917, 8.611, 11.829], [1.976, 2.521, 9.726], [5.014, 7.58, 17.956], [8.234, 5.179, 7.394], [6.926, 7.018, 11.026], [5.866, 0.78, 7.283], [6.304, 6.096, 22.257], [8.456, 1.092, 17.966], [4.555, 7.21, 21.966], [1.062, 8.579, 20.021], [6.302, 4.723, 23.729], [4.422, 3.419, 19.954], [1.056, 3.432, 23.357], [9.767, 6.117, 17.79], [2.805, 4.723, 23.728], [8.169, 8.634, 17.99], [8.055, 8.683, 23.353], [9.864, 9.26, 16.591], [1.057, 9.938, 21.77], [2.826, 1.035, 20.188], [6.518, 1.894, 18.141], [0.604, 9.162, 18.183], [2.803, 6.096, 22.254], [2.804, 9.973, 23.729], [9.805, 0.85, 22.253], [9.804, 4.726, 23.73], [2.805, 2.282, 23.783], [6.305, 7.532, 23.782], [8.488, 6.837, 19.132], [1.056, 4.687, 21.773], [6.89, 4.805, 15.774], [8.754, 3.483, 15.719], [1.407, 1.584, 17.768], [4.372, 1.972, 18.463], [1.752, 5.263, 17.198], [8.053, 4.688, 21.774], [8.055, 3.432, 23.356], [9.444, 8.445, 20.11], [9.805, 2.284, 23.781], [2.804, 7.532, 23.779], [4.555, 1.961, 21.966], [9.805, 7.535, 23.781], [10.326, 6.264, 13.221], [1.779, 6.784, 19.474], [7.046, 3.736, 13.904], [8.053, 9.937, 21.769], [3.902, 4.127, 14.576], [9.959, 0.756, 20.153], [3.399, 1.395, 14.944], [2.973, 8.988, 19.66], [8.054, 7.212, 21.965], [9.782, 5.838, 20.234], [6.1, 3.222, 16.746], [4.593, 10.499, 15.772], [2.293, 3.688, 19.542], [4.52, 5.068, 18.811], [8.341, 10.136, 19.548], [6.304, 0.847, 22.256], [8.567, 1.399, 14.035], [3.338, 9.934, 17.261], [9.804, 9.976, 23.722], [1.056, 8.682, 23.353], [4.554, 9.934, 21.772], [1.056, 1.964, 21.966], [4.218, 10.369, 19.035], [10.142, 2.16, 16.893], [4.556, 4.685, 21.771], [6.305, 2.282, 23.782], [6.305, 9.973, 23.728], [4.555, 8.68, 23.355], [10.259, 3.299, 18.656], [8.054, 1.963, 21.965], [2.804, 0.847, 22.257], [0.749, 5.131, 18.963], [1.054, 7.212, 21.964], [1.101, 2.015, 19.626], [9.804, 6.098, 22.257], [4.556, 3.431, 23.355], [5.787, 10.577, 17.396], [2.003, 6.677, 12.518], [6.493, 6.523, 20.025], [6.398, 0.323, 19.885], [6.909, 5.893, 17.684], [7.326, 9.458, 13.151], [6.312, 3.093, 19.735], [4.96, 2.438, 13.231], [6.642, 7.946, 16.245], [5.624, 8.367, 12.18], [2.584, 7.673, 17.205], [2.998, 3.259, 16.677], [5.324, 6.062, 15.367], [6.154, 0.851, 14.65], [-0.019, 0.473, 15.831], [-0.064, 5.664, 15.498], [4.965, 8.775, 14.993], [1.133, 1.433, 13.771], [0.86, 3.098, 15.584], [0.486, 7.965, 15.757]]}, "notes_on_the_results": {"known_limit": "Where our DFT code holds a lanthanide's 4f shell in the core, it uses pslibrary's PAW files with an added f projector. That projector was set by agreement with VASP, so a repeat in VASP isn't wholly independent. "}, "run_times": ["melt and quench of 2 cells with the learned potential PET-MAD, 64 runs (164 atoms): 2,838 to 6,521 s each on 4 vCPUs (AMD EPYC, Intel Xeon).", "r²SCAN relaxation in our DFT code, 127 runs (164 atoms): 148 to 838 s each on 16 vCPUs (AMD EPYC, Intel Xeon).", "HSE06 single point in our DFT code, 4 runs (164 atoms): 502 to 893 s each on 16 vCPUs (AMD EPYC, Intel Xeon)."]}